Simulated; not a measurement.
{"formula": "Zn2SnO4", "space_group": "P4_122", "property": "a dopant's or impurity's charge states, levels and formation energy", "of": {"defect": "Mn on Sn's site"}, "series": ["Guests on Sn's site in Zn2SnO4 (P4_122)", "Mn on Sn's site in different crystals"], "results": {"r²SCAN": {"method": {"name": "r²SCAN supercell at one k-point, searched from several starting structures in PBEsol, corrected for its size, and set against HSE06's band edges", "program": "VASP 6.6.1 for the supercells and the alignment of the band edges, and our DFT code for the host's permittivities, gap in HSE06 and competing phases, with our own scripts for the search, the relaxations and the size correction", "known_error": "As it's run here, against 45 measured levels of 3d metals on a site (19 in Si or Ge), this method was 0.21 eV off on average, or 17% of the gap (101% at worst), and mostly too high, where guessing mid-gap is 24% off. Any that it didn't find in the gap (8) count as at its edge. That missed our pass mark, since it often mistook the change from one guest to another. As it's run here, 30 levels of 3d metals were 0.19 eV from measured ones on average, or 22% of their mean depth, and mostly too high. Any that it didn't find in the gap (1) count as at its edge. The tests of the method as it's run here weren't blind: the calculation, and our rules for which values count, were refined after results on those cases had been seen, though nothing was fitted to them. With earlier builds and no larger supercell, a blind test passed our mark on 28 levels of Ti to Cu, nearly all in tetrahedral semiconductors, whose depths were 0.18 eV from measured ones on average (21% of the mean depth), though both in gaps of over 3.5 eV were 0.8 eV too high. Formation energies were checked only for 8 interstitial 3d metals in Si, and were 0.43 eV (16%) from measured ones on average, and mostly too low.", "formation_energies": "They are VASP's, all lowered by 0.01 eV, which is our DFT code's difference from it on single points at a charge of 0, each with its own elements. That is because VASP's PAW files here are lighter."}, "values": {"host_band_gap_in_HSE06_eV": 3.27, "stable_charges": [3, 0, -1], "further_charges_may_be_stable": true, "transition_levels": [{"charges": "+3/0", "above_valence_band_eV": 0.09, "below_conduction_band_eV": 3.18}, {"charges": "0/-1", "above_valence_band_eV": 3.18, "below_conduction_band_eV": 0.09}], "formation_energy_with_fermi_level_at_valence_band_top_eV": {"+3": -0.01, "+1": 0.39, "0": 0.26, "-1": 3.44}, "formation_energy_with_fermi_level_in_mid_gap_eV": 0.26, "growth_for_these_energies": {"favours_the_defect": "most", "chemical_potentials_from_elements_at_0_K_eV": {"Mn": -4.27, "Sn": -3.41}, "in_equilibrium_with": ["the phases into which the crystal would decompose, in its place", "solid ZnO from the Materials Project", "solid Zn₂MnO₄ (structure by analogy)", "solid SnO₂ from the Materials Project"]}, "unpaired_electrons": {"+3": null, "0": 3, "-1": 4}}, "bader_charges": {"method": "Bader's partition of r²SCAN's density in our DFT code, on VASP's structures and spins, in units of e. They are usually much smaller than formal charges.", "by_the_cell's_charge": {"+3": {"guest": 2.04, "atom_that_it_replaces": 2.53, "nearest_neighbours": [{"element": "O", "count": 6, "mean_charge": -1.08, "in_the_perfect_crystal": -1.31}]}, "0": {"guest": 1.99, "atom_that_it_replaces": 2.53, "nearest_neighbours": [{"element": "O", "count": 6, "mean_charge": -1.22, "in_the_perfect_crystal": -1.31}]}, "−1": {"guest": 1.81, "atom_that_it_replaces": 2.53, "nearest_neighbours": [{"element": "O", "count": 6, "mean_charge": -1.29, "in_the_perfect_crystal": -1.31}]}}}, "second_code": {"method": "Our DFT code repeated the stable states in r²SCAN as single points on VASP's structures and spins, with its own PAW files and its own energies of the elements. It then searched each for a lower electronic state, with the spin free and the atoms held. The structures, the band edges, any change in a larger supercell and any hydrogen-like estimate are taken from the first calculation, so those aren't checked.", "levels_above_valence_band": {"(0/−1)": {"VASP_eV": 3.18, "dft_eV": 3.25, "difference_as_percent_of_the_gap": 2.1}}, "formation_energy_from_the_elements_in_mid_gap": {"VASP_eV": -0.59, "dft_eV": -0.6, "difference_as_percent": -2.4}, "search_by_charge": {"+3": "It found a state 0.77 eV below its first run, with opposed moments and no net spin.", "0": "It found no state more than 0.05 eV lower.", "−1": "It found no state more than 0.05 eV lower."}}}, "HSE06": {"method": {"name": "HSE06 supercell at one k-point, with the atoms relaxed from where r²SCAN left them after a search in PBEsol, and also from where the other hybrid did, and corrected for its size", "program": "Our DFT code, after the semilocal runs in VASP 6.6.1, with our own scripts for the search, the relaxations and the size correction", "known_error": "As it's run here, against 45 measured levels of 3d metals on a site (19 in Si or Ge), this method was 0.18 eV off on average, or 16% of the gap (101% at worst), where guessing mid-gap is 24% off. Any that it didn't find in the gap (7) count as at its edge. That missed our pass mark, since it often mistook the change from one guest to another. As it's run here, 30 levels of 3d metals were 0.18 eV from measured ones on average, or 21% of their mean depth. Any that it didn't find in the gap (5) count as at its edge. The tests of the method as it's run here weren't blind: the calculation, and our rules for which values count, were refined after results on those cases had been seen, though nothing was fitted to them."}, "values": {"host_band_gap_eV": 3.31, "stable_charges": [1, 0, -1], "further_charges_may_be_stable": true, "transition_levels": [{"charges": "+1/0", "above_valence_band_eV": 0.21, "below_conduction_band_eV": 3.1}, {"charges": "0/-1", "above_valence_band_eV": 2.67, "below_conduction_band_eV": 0.64}], "capture_of_a_carrier": {"charge_before": -1, "captures": "hole", "zero_phonon_line_eV": 2.67, "relaxation_energy_eV": 1.25, "mean_phonon_energy_meV": 55, "huang_rhys_factor": 23.0, "classical_barrier_to_nonradiative_capture_eV": 0.4, "emission_peak_if_radiative_eV": 1.42, "emission_width_at_300_K_eV": 0.7}}}, "DD-RSH-CAM": {"method": {"name": "DD-RSH-CAM supercell at one k-point, with the atoms relaxed from where r²SCAN left them after a search in PBEsol, and corrected for its size", "program": "Our DFT code, after the semilocal runs in VASP 6.6.1, with our own scripts for the search, the relaxations and the size correction", "known_error": "As it's run here, against 42 measured levels of 3d metals on a site (19 in Si or Ge), this method was 0.23 eV off on average, or 19% of the gap (89% at worst), where guessing mid-gap is 24% off. Any that it didn't find in the gap (7) count as at its edge. That missed our pass mark, since it often mistook the change from one guest to another. It gave no value for 3 more. As it's run here, 27 levels of 3d metals were 0.44 eV from measured ones on average, or 51% of their mean depth. We count that as a miss. Any that it didn't find in the gap (7) count as at its edge. It gave no value for 3 more, which may be the harder ones. The tests of the method as it's run here weren't blind: the calculation, and our rules for which values count, were refined after results on those cases had been seen, though nothing was fitted to them."}, "values": {"host_band_gap_eV": 4.78, "stable_charges": null, "transition_levels": [{"charges": "+1/0", "above_valence_band_eV": null, "below_conduction_band_eV": null}, {"charges": "0/-1", "above_valence_band_eV": null, "below_conduction_band_eV": null}]}}}, "formation_energy_from_the_elements_in_mid_gap": {"about": "The guest comes from its element at 0 K, and any atom that it replaces returns to its own, so no compound limits their chemical potentials. The Fermi level is in the middle of HSE06's gap, and each method has its own lowest charge there. The elements have r²SCAN's structures and magnetic orders in each method, but for weak moments and moves worth under 0.05 eV, and any change that r²SCAN found in a larger supercell is added in each. Unless it's noted otherwise, the r²SCAN and rev-vdW-DF2 values are VASP's, shifted by our DFT code's difference from it on single points in r²SCAN. The HSE06 value comes from the same code and supercells as its levels, with no dispersion forces. The rev-vdW-DF2 value comes from single points in VASP on r²SCAN's structures and spins, at each charge within 0.5 eV of the lowest in r²SCAN. HSE06's and rev-vdW-DF2's formation energies haven't been checked against measurements. HSE06's value rests on elemental Mn, and a hybrid is poorly suited to a magnetic metal.", "r²SCAN": {"program": "VASP, shifted towards our DFT code", "charge": 0, "energy_eV": -0.6}, "HSE06": {"program": "our DFT code", "charge": 0, "energy_eV": -0.41, "by_charge_with_fermi_level_at_valence_band_top_eV": {"+1": -0.63, "0": -0.41, "−1": 2.26}}, "rev-vdW-DF2": {"program": "VASP, shifted towards our DFT code", "charge": 0, "energy_eV": -0.43}, "agreement": {"on_the_sign": "they agree", "spread_eV": 0.19, "spread_as_percent_of_the_mean_size": 40}}, "explaining_quantities": {"about": "These are for the first supercell, and the charges that came out stable, except those whose energy is only an estimate. Each functional relaxes from the last one's structure, and stops once it's predicted to gain under 8 meV more (16 in r²SCAN, after its first step), so distances may be a few hundredths of an Å off its own minimum, or still the last one's. One k-point can split bonds that should be equal, by as much as 6% for a soft centre in a narrow gap, and so a splitting of that size doesn't show a real distortion. A guest's move off its site may be false too. Orbitals are Kohn–Sham ones at the supercell's one k-point, which misses the band edges, and count from that functional's own valence-band top with no correction for the cell's charge, so they aren't transition levels. The nearest atoms needn't all be bonded.", "host_band_edges_on_r²SCAN's_structure_with_the_mean_potentials_aligned": {"r²SCAN": {"valence_band_top_eV": 0.0, "conduction_band_bottom_eV": 2.01}, "HSE06": {"valence_band_top_eV": -0.96, "conduction_band_bottom_eV": 2.31}}, "host_static_permittivity_in_r²SCAN_principal_values": [10.9, 10.9, 10.9], "r²SCAN": {"moments_and_shares": "within VASP's atomic spheres", "nearest_atoms_of_the_replaced_atom_Å": {"O": [2.04, 2.04, 2.08, 2.08, 2.11, 2.11]}, "by_charge": {"+3": {"is_settled": false, "nearest_atoms_Å": {"O": [1.74, 1.75, 1.85, 1.85, 2.02, 2.02]}, "guest_off_its_site_Å": 0.08, "largest_move_of_a_host_atom_Å": 0.26, "the_cell's_moment_μB": 0, "highest_filled_orbital": {"eV": -0.06, "percent_on_the_guest": 0}, "lowest_empty_orbital": {"eV": 0.0, "percent_on_the_guest": 44}}, "0": {"nearest_atoms_Å": {"O": [1.89, 1.89, 1.94, 1.94, 1.99, 1.99]}, "guest_off_its_site_Å": 0.03, "largest_move_of_a_host_atom_Å": 0.18, "the_cell's_moment_μB": 3, "moment_on_the_guest_μB": 2.9, "highest_filled_orbital": {"eV": -0.02, "percent_on_the_guest": 1}, "lowest_empty_orbital": {"eV": 2.47, "percent_on_the_guest": 60}}, "-1": {"nearest_atoms_Å": {"O": [1.92, 1.93, 2.03, 2.04, 2.18, 2.18]}, "guest_off_its_site_Å": 0.0, "largest_move_of_a_host_atom_Å": 0.12, "the_cell's_moment_μB": 4, "moment_on_the_guest_μB": 3.73, "highest_filled_orbital": {"eV": 1.82, "percent_on_the_guest": 59}, "lowest_empty_orbital": {"eV": 2.82, "percent_on_the_guest": 1}}}}, "HSE06": {"moments_and_shares": "Hirshfeld's and Voronoi's, in our DFT code", "nearest_atoms_of_the_replaced_atom_Å": {"O": [2.03, 2.03, 2.07, 2.07, 2.1, 2.1]}, "by_charge": {"+1": {"nearest_atoms_Å": {"O": [1.89, 1.91, 1.92, 1.94, 1.95]}, "guest_off_its_site_Å": 0.1, "largest_move_of_a_host_atom_Å": 0.21, "the_cell's_moment_μB": 2, "moment_on_the_guest_μB": 2.88, "highest_filled_orbital": {"eV": -0.05, "percent_on_the_guest": 0}, "lowest_empty_orbital": {"eV": 1.21, "percent_on_the_guest": 3}}, "0": {"nearest_atoms_Å": {"O": [1.88, 1.88, 1.93, 1.93, 1.98, 1.98]}, "guest_off_its_site_Å": 0.03, "largest_move_of_a_host_atom_Å": 0.17, "the_cell's_moment_μB": 3, "moment_on_the_guest_μB": 2.92, "highest_filled_orbital": {"eV": 0.01, "percent_on_the_guest": 0}, "lowest_empty_orbital": {"eV": 3.92, "percent_on_the_guest": 48}}, "-1": {"nearest_atoms_Å": {"O": [1.91, 1.92, 2.02, 2.03, 2.18, 2.18]}, "guest_off_its_site_Å": 0.01, "largest_move_of_a_host_atom_Å": 0.11, "the_cell's_moment_μB": 4, "moment_on_the_guest_μB": 3.69, "highest_filled_orbital": {"eV": 1.44, "percent_on_the_guest": 39}, "lowest_empty_orbital": {"eV": 4.12, "percent_on_the_guest": 0}}}}, "DD-RSH-CAM": {"moments_and_shares": "Hirshfeld's and Voronoi's, in our DFT code", "nearest_atoms_of_the_replaced_atom_Å": {"O": [2.01, 2.02, 2.06, 2.06, 2.09, 2.09]}, "by_charge": {"+3": {"is_settled": false, "nearest_atoms_Å": {"O": [1.9, 1.9, 1.91, 1.92, 1.94]}, "guest_off_its_site_Å": 0.1, "largest_move_of_a_host_atom_Å": 0.32, "the_cell's_moment_μB": 2, "moment_on_the_guest_μB": 3.12, "highest_filled_orbital": {"eV": 0.09, "percent_on_the_guest": 0}, "lowest_empty_orbital": {"eV": 3.77, "percent_on_the_guest": 1}}, "+1": {"is_settled": false, "nearest_atoms_Å": {"O": [1.86, 1.88, 1.9, 1.92, 1.95, 1.95]}, "guest_off_its_site_Å": 0.11, "largest_move_of_a_host_atom_Å": 0.25, "the_cell's_moment_μB": 2, "moment_on_the_guest_μB": 3.12, "highest_filled_orbital": {"eV": -0.03, "percent_on_the_guest": 0}, "lowest_empty_orbital": {"eV": 3.79, "percent_on_the_guest": 2}}, "0": {"is_settled": false, "nearest_atoms_Å": {"O": [1.92, 1.92, 1.97, 1.97]}, "guest_off_its_site_Å": 0.03, "largest_move_of_a_host_atom_Å": 0.16, "the_cell's_moment_μB": 3, "moment_on_the_guest_μB": 3.14, "highest_filled_orbital": {"eV": 0.04, "percent_on_the_guest": 1}, "lowest_empty_orbital": {"eV": 5.45, "percent_on_the_guest": 43}}, "-1": {"is_settled": false, "nearest_atoms_Å": {"O": [1.92, 1.92, 2.02, 2.02, 2.18, 2.18]}, "guest_off_its_site_Å": 0.0, "largest_move_of_a_host_atom_Å": 0.12, "the_cell's_moment_μB": 4, "moment_on_the_guest_μB": 3.78, "highest_filled_orbital": {"eV": 0.97, "percent_on_the_guest": 22}, "lowest_empty_orbital": {"eV": 5.62, "percent_on_the_guest": 0}}}}}, "structure": {"host": {"relaxed_in": "r²SCAN", "relaxed_by": "our DFT code", "cell": {"a": 6.133, "c": 8.615}, "sites": [["Zn", "4a", 0, 0.225, 0], ["Zn", "4c", 0.2538, 0.2538, 0.375], ["Sn", "4b", 0.5, 0.2339, 0], ["O", "8d", 0.0103, 0.2554, 0.7561], ["O", "8d", 0.2574, 0.4776, 0.9901]], "starting_structure": "a calculated one from the Alexandria database"}, "defect_in_r²SCAN": {"supercell_vectors_Å": [[6.133, 6.133, -8.615], [6.133, -6.133, -8.615], [-6.133, 6.133, -8.615]], "the_16_nearest_atoms_from_the_guest_by_charge_Å": {"+3, not settled": [["O", 1.3, -1.16, -0.04], ["O", -1.31, -1.16, 0.04], ["O", -0.04, 0.24, -1.83], ["O", 0.04, 0.24, 1.84], ["O", 1.38, 1.48, 0.05], ["O", -1.38, 1.48, -0.04], ["Zn", 3.07, 0.09, -0.02], ["Zn", -3.07, 0.09, 0.03], ["Zn", -1.69, -1.37, -2.19], ["Zn", 1.68, -1.37, 2.2], ["Sn", -1.58, 1.74, -2.08], ["Sn", 1.58, 1.74, 2.09], ["Zn", 1.48, -2.95, -1.12], ["Zn", -1.48, -2.94, 1.13], ["Zn", 1.54, 0.22, -3.2], ["O", 2.92, 0.17, 2.04]], "0": [["O", 1.37, -1.3, 0.01], ["O", -1.37, -1.3, -0.01], ["O", -0.09, 0.1, -1.94], ["O", 0.09, 0.1, 1.94], ["O", -1.4, 1.41, -0.05], ["O", 1.4, 1.41, 0.05], ["Zn", -3.02, -0.08, 0.03], ["Zn", 3.02, -0.08, -0.03], ["Zn", -1.63, -1.46, -2.1], ["Zn", 1.63, -1.46, 2.11], ["Sn", -1.59, 1.59, -2.11], ["Sn", 1.59, 1.59, 2.11], ["Zn", 1.47, -2.97, -1.06], ["Zn", -1.47, -2.98, 1.06], ["Zn", -1.49, 0.09, 3.19], ["Zn", 1.49, 0.09, -3.19]], "-1": [["O", -1.4, -1.32, -0.05], ["O", 1.4, -1.32, 0.05], ["O", 1.43, 1.44, 0.08], ["O", -1.44, 1.45, -0.08], ["O", 0.16, 0.14, 2.17], ["O", -0.16, 0.14, -2.17], ["Zn", 2.99, -0.05, -0.02], ["Zn", -2.99, -0.05, 0.02], ["Zn", 1.6, -1.4, 2.13], ["Zn", -1.6, -1.4, -2.13], ["Sn", 1.58, 1.6, 2.14], ["Sn", -1.58, 1.6, -2.14], ["Zn", -1.47, -2.94, 1.05], ["Zn", 1.48, -2.94, -1.05], ["Zn", -1.48, 0.13, 3.22], ["Zn", 1.47, 0.13, -3.22]]}}}, "notes": {"on all the methods": ["Charges from +3 to −1 were calculated, in a supercell of 112 atoms whose images lie 12.2 Å apart. There, at one mean-value k-point, away from Γ, VASP relaxed 45 defect structures with PBEsol, and then, with r²SCAN, the best at each charge that the defect held. A relaxation stops, often at its first step in the second functional, once it is predicted to gain under 4 meV more in the first or 8 meV in the second (16 after its first step), and that gain is counted. One that runs out of steps may have up to 50 meV left. The size correction (after Kumagai and Oba) uses a static permittivity of 10.9. Of the structures in PBEsol, 12 began from random distortions, at charges of +3, +1 and 0. Where PBEsol left other forms near the best there, the lowest few were relaxed in r²SCAN too. That stage found no clearly lower state that is counted. Afterwards the best structure was relaxed again in r²SCAN with another net moment: 2 μB at +3 and 4 μB at −1. Such starting structures were picked by the spins that a hybrid or a second code had found in a first pass, by close d orbitals, or by the next charge's new spin. That gave a lower state, in the first supercell by 0.92 eV at −1 (from 2 to 4 μB). With 2 μB at +3 it came to no usable end.", "With r²SCAN, VASP also ran the states that are stable or nearly so in a larger supercell, of 280 atoms whose images lie 16.2 Å apart, but not every run there finished and came to rest. So they all keep the first cell's energies.", "Only the nearest neighbours are listed, so longer bonds may be left out.", "Every value leaves out spin–orbit coupling, which in r²SCAN hardly changes the host's gap.", "The host was relaxed with its symmetry kept. On a coarser k-mesh that both codes took, VASP's gap with the supercell's PAW files differs from our DFT code's in HSE06 by −0.052 eV (−1.6%), and in DD-RSH-CAM by −0.070 eV (−1.5%). The conduction-band bottom is set by our DFT code's gap, so depths below it from VASP's cells would change by as much against VASP's own.", "DD-RSH-CAM's share of exact exchange comes from the electronic permittivity in r²SCAN, and wasn't made self-consistent. Fitted to the screening in the random-phase approximation on r²SCAN's bands, its inverse range is 1.46 Å⁻¹.", "The search can still miss a lower structure. In 91 settled defects of a random sample, twelve further random starting structures at each charge that they held lowered the least energy at some Fermi level by over 0.1 eV in 11, in r²SCAN's first supercell. The median of those falls was 0.4 eV (17% of the gap), and the largest 1.9 eV. Counting unstable charges too, 27 of 424 states fell by over 0.1 eV. This record's values include no such further random structures.", "To scale any error here, 0.1 eV is 3.1% of this crystal's gap in HSE06. The tests and other runs of ours that the methods' notes cite mostly used earlier builds of the programs."], "on r²SCAN": ["At a charge of +3, r²SCAN in our DFT code has a state with opposed moments and no net spin that lies 0.77 eV lower on the same structure. It has a carrier in a wide orbital, which that functional's narrow gap favours, so it may be false.", "Aligned by the mean electrostatic potential, HSE06's valence-band top lies 0.96 eV below r²SCAN's, and its conduction-band bottom 0.30 eV above r²SCAN's, whose gap is 2.01 eV with the supercell's settings. Unless it is said below, a deep level stays put while those edges move, so its depth changes by that edge's shift.", "The level (+3/0) is where those two charges cross, but the charge +2 may be stable between them, since no sure result came of the search for a distortion that traps its electron. The charge of 0 may not be stable at all, since the state at a charge of +2 may lie lower.", "At a charge of +3, it has 6 O at 1.74 to 2.02 Å, where Sn had 6 O at 2.03 to 2.11 Å. At a charge of 0, with three unpaired electrons and 95% of the atoms' spin on one Mn, it has 6 O at 1.89 to 1.99 Å, where Sn had 6 O at 2.03 to 2.11 Å. At a charge of −1, with four unpaired electrons and 95% of the atoms' spin on one Mn, it has 6 O at 1.92 to 2.18 Å, where Sn had 6 O at 2.03 to 2.11 Å.", "These energies put the crystal 7 meV per atom above its competing phases of other formulas, which is within the functional's error, so it is taken as level with them, which narrows the chemical potentials' range or fixes them.", "At a charge of +3 at least one starting structure didn't settle, or moved atoms too far out for this cell, and is left out. Where Mn has a partly filled d or f shell, its levels are less sure, since r²SCAN misplaces such a shell. At a charge of +3 a state with four unpaired electrons lay lowest in PBEsol, but had some of its charge in a band. So the one that was kept, with no unpaired electrons, may be an excited state, and that charge more stable than it seems. The search stops at a charge of −1, though the defect may have room for more electrons. So a level may be missing, and the formation energy too high where the Fermi level is high. No sure result came of the search for a distortion that traps an electron at a charge of +3, so a lower state at a charge of +2 may have been missed.", "These further numbers aren't settled. By r²SCAN's own states, at +3, +1, 0 and −1, (+3/0) lies 0.09 eV above the valence-band top. With a calculated band mass of 0.25 free-electron masses, a hydrogen-like model would bind the electron at a charge of +2 by roughly 0.25 eV, though it doesn't hold for so tight an orbit.", "O₂ is taken as no richer than at 1000 K and 1 bar, and all else is at 0 K.", "The level (+3/0) lies inside r²SCAN's own valence band, and would leave the gap if it moved with that edge to HSE06's. The level (0/−1) lies inside r²SCAN's own conduction band, and would leave the gap if it moved with that edge to HSE06's. The level (+3/0) lies so near the valence-band top that the charge +3 may not be stable. The level (0/−1) lies so near the conduction-band bottom that the charge −1 may not be stable. By this method, the last hole at a charge of +3 is bound hardly more deeply, if at all, than one that traps itself in the perfect crystal, which gains 0.42 eV with its self-interaction avoided. So it may belong or pass to the host, and that charge may not be stable. HSE06 often makes so wide a gap too narrow, by a few tenths of an eV or, in the widest, by over 2 eV, so levels may lie further from one edge or both than is given, and one just inside the true gap may be missed. The edges' error also passes into the formation energies of charged states, and of those with a shallow or localised carrier.", "The chemical potentials rest on energies at 0 K in r²SCAN, by our DFT code, of the elements, the host and any competing phases, each relaxed within its symmetry and searched for lower magnetic states in small cells. Those phases were picked from lists of known and predicted crystals by earlier calculations and learned potentials' estimates, so one may have been missed. Unmeasured cells that seem to be only the host with a little of the guest weren't counted.", "The formation energy depends only on the difference between the two chemical potentials, and other pairs may give the same.", "The potentials depend on a compound of which our lists have no measured structure. If it isn't really so stable, the defect would usually cost less."], "on HSE06": ["Our DFT code then relaxed the perfect cell and seven of the defect's structures in HSE06, on the same lattice. The perfect cell's atoms moved by up to 0.02 Å, which gained 0.13 eV, and the defect's structures were given the same moves beforehand. The valence-band top and the gap of 3.31 eV are HSE06's by our DFT code for the crystal's own cell, whose atoms were relaxed likewise, but on a k-mesh and with its symmetry kept. That widened the gap by 0.04 eV.", "At each structure's end our DFT code searched for a lower electronic state, with the net spin free. The atoms were held in that search, so it can miss a state that is lower only once they have moved. For the states that count it found none more than 0.03 eV lower.", "At a charge of +3 the defect was also relaxed from the structure and spin that it has in DD-RSH-CAM, which gave the state that counts, whose gain on relaxing is from there.", "As the Fermi level rises through the gap, the defect's charge goes from +1 to 0, then −1. (+1/0) lies 0.21 eV above the valence-band top and 3.10 eV below the conduction-band bottom. (0/−1) lies 2.67 eV above the valence-band top and 0.64 eV below the conduction-band bottom.", "Counting from the valence-band top, the study from r²SCAN's energies, in HSE06's gap of 3.27 eV on r²SCAN's structure, has (+3/0) unsettled at 0.09 eV; (0/−1) at 3.18 eV.", "At a charge of 0, with three unpaired electrons and 96% of the atoms' spin on one Mn, it has 6 O at 1.88 to 1.98 Å, where Sn had 6 O at 2.02 to 2.10 Å. At a charge of −1, with four unpaired electrons and 92% of the atoms' spin on one Mn, it has 6 O at 1.91 to 2.18 Å, where Sn had 6 O at 2.02 to 2.10 Å.", "The defect's own relaxation in HSE06 gained 0.15 eV at +3, 0.27 eV at +1, 0.02 eV at 0 and 0.01 eV at −1.", "At a charge of −1 the defect can capture a hole from the valence-band top, which frees 2.67 eV. The atoms then move, by 2.1 amu^½ Å in mass-weighted distance, and give 1.25 eV to phonons, so the emission peaks at 1.42 eV. Of that relaxation, 0.29 eV is the correction for the cell's size, mostly for the ions' polarisation beyond it. The motion and its forces are only those within the cell. By the forces that set off that motion, the phonons' mean energy is 55 meV, and so the Huang–Rhys factor is 23. That makes the band 0.62 eV wide at half its height in the cold, and 0.70 eV at 300 K. The two states' parabolas cross 0.40 eV up, which is the classical barrier to capture without light. Any error in HSE06's gap passes into these energies. Stiff modes rule the phonons' mean energy, so the Huang–Rhys factor is a lower bound. This isn't the light of a transition within Mn's own d or f shells, which wasn't calculated. This hybrid's light, as it's calculated here, wasn't checked against measurement.", "At a charge of +3 at least one starting structure didn't settle, or moved atoms too far out for this cell, and is left out. Where Mn has a partly filled d or f shell, its levels are less sure, since its starting structures and spins come from semilocal functionals, and a hybrid too can misplace such a shell. The search stops at a charge of −1, though the defect may have room for more electrons. So a level may be missing where the Fermi level is high. No sure result came of the search for a distortion that traps an electron at a charge of +3, so a lower state at a charge of +2 may have been missed.", "These further numbers aren't settled. Another state at a charge of +3 isn't counted, since a carrier is held only weakly or loosely, and a distortion that wasn't calculated might trap it. If it is counted, then by HSE06's own states, at +3, +1, 0 and −1, the uncounted state at a charge of +3 misses being stable by 0.30 eV. The energy of so spread a hole depends on the cell. At its one k-point, the perfect crystal's highest filled level lies 0.04 eV below the valence-band top, and the hole gains up to 0.10 eV by exchange with itself.", "In the study in r²SCAN, the last hole at a charge of +1 is bound hardly more deeply, if at all, than one that traps itself in the perfect crystal, which gains 0.42 eV with its self-interaction avoided. So it may belong or pass to the host, and that charge may not be stable. HSE06 often makes so wide a gap too narrow, by a few tenths of an eV or, in the widest, by over 2 eV, so levels may lie further from one edge or both than is given, and one just inside the true gap may be missed.", "The search can miss holes that are trapped on separate anions, and the hybrid was given a further start for them only where its notes say so, on one choice of atoms. So a state with several holes may lie lower than any here, by some tenths of an eV or more, which would move or add levels on the valence band's side."], "on DD-RSH-CAM": ["Our DFT code then relaxed the perfect cell and six of the defect's structures in DD-RSH-CAM, on the same lattice. The perfect cell's atoms moved by up to 0.04 Å, which gained 0.55 eV, and the defect's structures were given the same moves beforehand. The valence-band top and the gap of 4.78 eV are DD-RSH-CAM's by our DFT code for the crystal's own cell, whose atoms were relaxed likewise, but on a k-mesh and with its symmetry kept. That widened the gap by 0.08 eV. DD-RSH-CAM's share of exact exchange falls from 100% at short range to 24% at long range, which is the inverse of the crystal's electronic permittivity, and is half way between at 0.3 Å.", "At a charge of +3 the last holes include some on the host's atoms, up to 6.6 Å from the guest. Their level of 1.11 eV is hardly deeper, if at all, than that of a hole in the perfect crystal, which we estimate at 1.23 eV. So that charge isn't counted. Whether a charge more positive than +1 is stable isn't known.", "At each structure's end our DFT code searched for a lower electronic state, with the net spin free. The atoms were held in that search, so it can miss a state that is lower only once they have moved. At a charge of +3 the state that counts is that search's, with two unpaired electrons, and lies 0.11 eV below the state with four unpaired electrons from which the search began, which is part of its gain on relaxing.", "As the Fermi level rises through the gap, the defect's charge seems to go from +3 to +1, then 0, then −1. (+3/+1) isn't settled: at a charge of +2, a further electron may well be held like the one before it, but this method can't show by how much. Whatever that state's energy, the charges +3 and +1 cross 1.11 eV above the valence-band top and 3.67 eV below the conduction-band bottom. The charge of +1 may not be stable at all, since the state at a charge of +2 may lie lower. (+1/0) isn't settled, and came out 1.45 eV above the valence-band top and 3.33 eV below the conduction-band bottom. (0/−1) isn't settled, and came out 2.96 eV above the valence-band top and 1.82 eV below the conduction-band bottom.", "Counting from the valence-band top, the study from r²SCAN's energies, in HSE06's gap of 3.3 eV, has (+3/0) unsettled at 0.09 eV; (0/−1) at 3.18 eV. That puts (0/−1) 0.09 eV below HSE06's conduction-band bottom.", "At a charge of +1, with two unpaired electrons and 72% of the atoms' spin on one Mn, it has 6 O at 1.86 to 1.95 Å, where Sn had 6 O at 2.01 to 2.09 Å. At a charge of −1, with four unpaired electrons and 95% of the atoms' spin on one Mn, it has 6 O at 1.92 to 2.18 Å, where Sn had 6 O at 2.01 to 2.09 Å.", "The defect's own relaxation in DD-RSH-CAM gained 2.34 eV at +3, 0.83 eV at +1, 0.02 eV at 0 and 0.02 eV at −1.", "The following capture's numbers are only for information, and aren't settled, since its level isn't. At a charge of −1 the defect can capture a hole from the valence-band top, which frees 2.96 eV. The atoms then move, by 2.1 amu^½ Å in mass-weighted distance, and give 1.29 eV to phonons, so the emission peaks at 1.67 eV. Of that relaxation, 0.29 eV is the correction for the cell's size, mostly for the ions' polarisation beyond it. The motion and its forces are only those within the cell. By the forces that set off that motion, the phonons' mean energy is 53 meV, and so the Huang–Rhys factor is 25. That makes the band 0.61 eV wide at half its height in the cold, and 0.70 eV at 300 K. The two states' parabolas cross 0.54 eV up, which is the classical barrier to capture without light. Any error in DD-RSH-CAM's gap passes into these energies.", "At a charge of +3 at least one starting structure didn't settle, or moved atoms too far out for this cell, and is left out. Where Mn has a partly filled d or f shell, its levels are less sure, since its starting structures and spins come from semilocal functionals, and a hybrid too can misplace such a shell. The search stops at a charge of −1, though the defect may have room for more electrons. So a level may be missing where the Fermi level is high. No sure result came of the search for a distortion that traps an electron at a charge of +3, so a lower state at a charge of +2 may have been missed.", "In our tests on oxides of Zn, Cd or main-group metals, DD-RSH-CAM's gap was usually wider than the measured one, in nine of them by 0.7 eV on average. So this gap may be too wide, and levels may lie nearer one edge or both than is given.", "The search can miss holes that are trapped on separate anions, and the hybrid was given a further start for them only where its notes say so, on one choice of atoms. So a state with several holes may lie lower than any here, by some tenths of an eV or more, which would move or add levels on the valence band's side."]}, "run_times": ["HSE06 single point, with a search for lower states, in our DFT code (112 atoms): 18 s on one H100.", "HSE06 relaxation, with a search for lower states, in our DFT code (112 atoms): 21 s on one H200.", "HSE06 band edges of the host in our DFT code (28 atoms): 30 s on 16 vCPUs (AMD EPYC).", "HSE06 relaxation of the host's own cell in our DFT code (28 atoms): 87 s on 8 vCPUs (AMD EPYC).", "HSE06 band edges of the host in our DFT code (28 atoms): 61 s on 8 vCPUs (AMD EPYC).", "HSE06 relaxation, with a search for lower states, in our DFT code, 7 runs (112 atoms): 708 to 5,134 s each on 16 vCPUs (AMD EPYC).", "DD-RSH-CAM single point, with a search for lower states, in our DFT code, 2 runs (112 atoms): 419 to 633 s each on 16 vCPUs (AMD EPYC).", "DD-RSH-CAM relaxation, with a search for lower states, in our DFT code, 8 runs (112 atoms): 544 to 10,179 s each on 16 vCPUs (AMD EPYC).", "DD-RSH-CAM band edges of the host in our DFT code (28 atoms): 41 s on 16 vCPUs (AMD EPYC).", "DD-RSH-CAM relaxation of the host's own cell in our DFT code (28 atoms): 169 s on 8 vCPUs (Intel Xeon).", "DD-RSH-CAM band edges of the host in our DFT code (28 atoms): 123 s on 8 vCPUs (AMD EPYC).", "HSE06 single point, with a search for lower states, in our DFT code (112 atoms): 408 s on 16 vCPUs (AMD EPYC).", "HSE06 single point of a reference in our DFT code, 2 runs (2 to 29 atoms): 22 to 1,838 s each on 8 vCPUs (AMD EPYC).", "r²SCAN single point, with a search for lower states, in our DFT code, 4 runs (112 atoms): 63 to 179 s each on 16 vCPUs (AMD EPYC, Intel Xeon).", "r²SCAN single point of a reference in our DFT code, 2 runs (2 to 29 atoms): 3 to 104 s each on 8 vCPUs (AMD EPYC)."]}